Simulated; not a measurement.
{"what": "The passage of one HF molecule from the gas through monolayer h-BN with a 13-atom hole (the three rings about one B) whose 9 rim atoms each carry one H.", "series": ["Gases through monolayer h-BN with a 13-atom hole (the three rings about one B) whose 9 rim atoms each carry one H (the gas changes)", "HF through openings in monolayer h-BN (the opening changes)"], "method": "Plane-wave PAW DFT in VASP 6.6.1, with Gaussian smearing of 0.01 eV, and a correction of the energy for the cell's dipole. Structures, and every value that names no other method, are from r²SCAN+rVV10 on Γ alone, at its own lattice constant. Structures, paths and vibrations are on quicker settings (450 eV, coarser grids and softer datasets), and the values under energies are single points at 500 eV. At each minimum and top the next lower total moment was tried too. So was the next higher, if the free guest and the empty sheet have that much, if moments were opposed, or if the gap for turning a spin was under 1.2 eV. Where a low-lying state had two or more unpaired electrons on separate atoms, one start with those opposed was tried as well. The values of HSE06+D3(BJ), rev-vdW-DF2, RPBE+D3(0) are single points at those structures, from r²SCAN+rVV10's lowest spin state and any of another total within 0.4 eV, and not their own minima or saddles. D3 is added by the library dftd3, with no three-body term. The periodic cell is neutral, with one guest, and the sheet free-standing, with no substrate or field. Spin is collinear, with no spin–orbit coupling. Energies are static, with no zero-point or thermal terms, except where they say so.", "search": "The learned potential PET-MAD-S 1.6 proposed the structures. It relaxed the gas from 36 random places and turns within the sheet, each at a fixed height and within 4.0 Å of the defect's middle, and from ten above it. From 3 of the lowest of those in which the gas and the sheet stayed whole, it pulled the gas out to both sides, which gave 3 whole ways through. r²SCAN+rVV10 followed the lowest 2 unlike ones from end to end, by our own optimiser: each image was relaxed across the path, with a spring to its proposed place, and the saddles of any highest humps were then converged with no spring. A saddle's order was tested only in the gas's own vibrations. Minima were relaxed in r²SCAN+rVV10 with every atom free and the cell fixed. No way was tried on which the gas comes out in pieces or changes atoms with the sheet, and reactions weren't searched for, so a lower route or minimum may exist.", "lab_check": "This kind missed four of its five marks against measurements, in r²SCAN+rVV10, one of them only for want of two rates. The barriers out of bilayer silica's cage for Ar, Kr and Xe are 1% under, 11% over and 22% over those that we infer from release temperatures on Ru (Zhong et al., Adv. Funct. Mater. 29, 1806583), so their rise from Ar to Xe is 57% too steep. Ten wells on graphene are 19% deeper in all than values scaled from graphite's, and neon's twice as deep. Three wells' heights are within 4%. Of twelve measured limits on rates through perfect sheets, ten are met, and for two we have no rate. We found no measured barrier for a known vacancy, boundary or hole, so those are unchecked.", "known_errors": "The search can miss a lower path or minimum. Eight random cases were searched again, harder and from another seed: seven gave the same within 2 meV, and one a top 16% higher. In cells 1.8 times as large, three cases on graphene and h-BN had tops and wells within 7%. The other functionals are at the main one's lattice constant, so part of their spread is strain. In graphene and h-BN, RPBE gains about 0.8 eV for each Å by which the sheet's bonds lengthen in all, which can be most of a low barrier, and rev-vdW-DF2 a third of that. On the chalcogenides that turns the relaxations' noise into up to 0.01 eV, or all of helium's well. ", "definitions": "Energies count from the free, relaxed gas and the empty sheet, unless they say otherwise. The path runs from above the sheet to below it. A height is that of the gas's centre of mass over the sheet's middle plane, as that lies about the opening. A well is a minimum in which the gas is whole, and none of its atoms lies within 1.2 times their covalent radii's sum of one of the sheet's. A minimum that fails that test counts as bonded, but for a noble gas's. The energy that is simply called the well's is that of the lowest before the path's first hump, or where the faces are alike, of any deeper one after its last, whose mirror image would come first. One within the opening is any between the first and last humps, and can lie outside the sheet. The contacts are the shortest, and the tightest for the atoms' covalent radii, and needn't be whole shells. An element's widening is the mean move, away from the gas and within the sheet's plane, of its atom that is nearest to the gas and any up to 0.3 Å further. A tilt is the angle of the line from its F to its H from the upward normal.", "empty_sheet": {"cell": "B41N42H9", "lattice_constant_A": 2.498, "faces_are_alike": true, "widest_straight_channel_radius_to_the_nuclei_A": 2.93, "buckling_A": 0.76, "cell_moment_muB": 0, "gap_between_the_cells_levels_at_Γ_eV": {"r²SCAN+rVV10": 5.05, "HSE06+D3(BJ)": 5.57}, "about": "This is the lowest form that was found from starts near the plain cut. One whose atoms have hopped to other sites could be lower.", "largest_move_as_the_opening_relaxed_A": 0.74}, "free_gas": {"bonds_A": ["F–H 0.928"], "moment_muB": 0}, "outcome": "In r²SCAN+rVV10 the top lies under the free gas, so it's a barrier only to a molecule that has settled in a well.", "energies": {"top_over_the_free_gas_eV": {"r²SCAN+rVV10": -0.18, "HSE06+D3(BJ)": -0.106, "rev-vdW-DF2": -0.176, "RPBE+D3(0)": -0.239}, "well_over_the_free_gas_eV": {"r²SCAN+rVV10": -0.32, "HSE06+D3(BJ)": -0.27, "rev-vdW-DF2": -0.3, "RPBE+D3(0)": -0.32}, "top_over_the_well_eV": {"r²SCAN+rVV10": 0.139, "HSE06+D3(BJ)": 0.162, "rev-vdW-DF2": 0.128, "RPBE+D3(0)": 0.084}}, "agreement": {"top_over_the_free_gas": "The 4 functionals span 0.13 eV (74% of r²SCAN+rVV10's value), and agree on the sign.", "well_over_the_free_gas": "The 4 functionals span 0.050 eV (16% of r²SCAN+rVV10's value), and agree on the sign.", "note": "At the top the sheet's bonds are 0.13 Å longer in all than when it is empty. By a fit across our cases, that alone lowers RPBE+D3(0)'s value by about 0.1 eV, as the sheet isn't at its own lattice constant, so the spread here isn't that of the fully relaxed methods."}, "the_gas's_vibrations_per_cm": {"about": "Harmonic, with the sheet held still, and negative where imaginary. Those under about 100 are within the noise.", "free": [4121], "at_the_top": [25, 103, 277, 618, 3742], "along_the_path": -75}, "what_zero_point_energy_would_add_to_the_top_eV": 0.042, "well_before_the_top": {"height_A": 1.77, "from_the_axis_A": 2.38, "tilt_degrees": 135, "own_bonds_A": ["F–H 0.954"], "closest_contacts_A": ["H to N 1.80"], "bader_charge_e": -0.06, "largest_move_of_a_sheet_atom_A": 0.32, "cell_moment_muB": 0, "gap_between_the_cells_levels_at_Γ_eV": {"r²SCAN+rVV10": 5.03, "HSE06+D3(BJ)": 5.68}}, "top_of_the_path": {"height_A": -0.03, "from_the_axis_A": 0.75, "tilt_degrees": 89, "own_bonds_A": ["F–H 0.943"], "closest_contacts_A": ["H to H 1.51"], "bader_charge_e": -0.04, "widening_A": {"H": 0.0}, "largest_move_of_a_sheet_atom_A": 0.35, "cell_moment_muB": 0, "gap_between_the_cells_levels_at_Γ_eV": {"r²SCAN+rVV10": 4.85, "HSE06+D3(BJ)": 5.56}, "energy_of_deforming_the_sheet_alone_eV": 0.05}, "path": {"about": "In r²SCAN+rVV10 on the quicker settings, with the smearing's entropy. Here energies count from the first image, in which the gas is already near the sheet, at about -0.08 eV from the free gas. The images include the saddles that were climbed. The others are only roughly relaxed, on springs, and can lie a few per cent over those. Of two humps that mirror each other only one was climbed.", "images_height_A": [3.97, 3.33, 2.66, 2.14, 1.67, 1.19, 0.69, 0.42, -0.03, -0.32, -0.7, -0.56, -0.47, -0.55, -0.42, -0.44, -0.52, -0.8, -1.41, -2.05, -2.68, -3.32, -3.97], "images_eV": [0.0, -0.15, -0.25, -0.26, -0.27, -0.26, -0.22, -0.17, -0.12, -0.15, -0.18, -0.2, -0.18, -0.17, -0.17, -0.18, -0.17, -0.16, -0.14, -0.08, -0.02, 0.03, 0.05], "images_tilt_degrees": [150, 152, 153, 145, 129, 112, 87, 70, 89, 96, 110, 110, 125, 141, 130, 134, 147, 158, 163, 166, 168, 169, 169], "saddles": [{"height_A": -0.03, "eV": -0.12}, {"height_A": -0.55, "eV": -0.17}], "other_paths_tops_eV": [-0.12]}, "structures": {"about": "Cartesian positions in Å, from r²SCAN+rVV10, of the guest and then of 30 of the sheet's atoms about its way.", "cell": [[14.99, 8.654, 0.0], [-14.99, 8.654, 0.0], [0.0, 0.0, 14.0]], "empty": ["B 3.76 -2.17 0.02", "N 3.79 -0.75 -0.03", "B 5.00 0.00 -0.08", "B -3.77 2.18 -0.01", "N -3.75 3.60 -0.10", "B -2.50 4.33 -0.18", "N -1.25 3.66 -0.31", "B 0.00 4.35 -0.30", "N 1.25 3.67 -0.37", "B 3.78 2.18 -0.23", "B 2.50 4.34 -0.27", "B -2.51 -4.33 0.29", "N -1.25 -5.06 0.25", "B 0.00 -4.37 0.26", "B 2.50 -4.33 0.11", "N 2.54 -2.91 0.09", "B -3.77 -2.17 0.31", "N -2.55 -2.91 0.39", "B -5.00 0.00 0.18", "N -3.80 -0.75 0.32", "N -4.99 1.45 0.08", "H -1.68 -2.41 0.45", "H -2.93 -0.25 0.37", "H -2.74 1.58 -0.01", "H -1.25 2.66 -0.36", "H 1.25 2.66 -0.43", "H 2.75 1.58 -0.31", "H 2.92 -0.24 -0.04", "H 1.67 -2.40 0.10", "H 0.00 -3.17 0.36"], "well_before_the_top": ["F 1.02 2.11 1.81", "H 1.12 2.78 1.14", "B 3.76 -2.17 0.19", "N 3.79 -0.74 0.15", "B 4.99 0.00 0.00", "B -3.77 2.18 -0.14", "N -3.75 3.60 -0.22", "B -2.50 4.33 -0.31", "N -1.25 3.67 -0.48", "B -0.01 4.36 -0.40", "N 1.25 3.66 -0.42", "B 3.78 2.18 -0.29", "B 2.51 4.34 -0.32", "B -2.51 -4.33 0.30", "N -1.25 -5.06 0.31", "B 0.00 -4.37 0.37", "B 2.50 -4.33 0.26", "N 2.55 -2.91 0.30", "B -3.76 -2.17 0.27", "N -2.55 -2.91 0.37", "B -4.99 0.00 0.10", "N -3.79 -0.75 0.25", "N -4.99 1.45 -0.01", "H -1.68 -2.41 0.44", "H -2.92 -0.24 0.30", "H -2.74 1.58 -0.19", "H -1.25 2.67 -0.52", "H 1.26 2.70 -0.75", "H 2.76 1.57 -0.45", "H 2.92 -0.24 0.22", "H 1.68 -2.41 0.37", "H 0.00 -3.18 0.50"], "top_of_the_path": ["F -0.61 0.34 -0.03", "H -1.43 0.82 0.00", "B 3.76 -2.17 0.01", "N 3.79 -0.75 -0.08", "B 4.99 0.00 -0.13", "B -3.78 2.18 0.02", "N -3.74 3.60 -0.14", "B -2.49 4.33 -0.29", "N -1.25 3.68 -0.54", "B 0.00 4.37 -0.48", "N 1.25 3.68 -0.56", "B 3.78 2.18 -0.35", "B 2.50 4.34 -0.40", "B -2.51 -4.34 0.40", "N -1.25 -5.06 0.33", "B 0.00 -4.37 0.34", "B 2.50 -4.32 0.14", "N 2.54 -2.90 0.09", "B -3.78 -2.19 0.48", "N -2.56 -2.92 0.56", "B -5.00 -0.01 0.32", "N -3.82 -0.76 0.56", "N -4.99 1.44 0.17", "H -1.70 -2.42 0.65", "H -2.95 -0.28 0.72", "H -2.73 1.58 0.03", "H -1.23 2.69 -0.70", "H 1.24 2.68 -0.65", "H 2.75 1.59 -0.47", "H 2.91 -0.25 -0.09", "H 1.67 -2.40 0.10", "H 0.00 -3.18 0.46"]}, "run_times": ["r²SCAN+rVV10 relaxations of the perfect sheet's unit in VASP, at eight lattice constants (2 atoms): 412 s on 8 vCPUs (AMD EPYC).", "starting structures, relaxed by the learned potential PET-MAD-S 1.6, 2 runs (92 atoms): 110 to 411 s each on 4 vCPUs (AMD EPYC).", "r²SCAN+rVV10 relaxation in VASP, with any trials of other spin states, 10 runs (92 to 94 atoms): 733 to 10,265 s each on 16 vCPUs (AMD EPYC, Intel Xeon).", "r²SCAN+rVV10 relaxation in VASP, with any trials of other spin states (2 atoms): 159 s on 8 vCPUs (Intel Xeon).", "a search for resting places and paths, by the learned potential PET-MAD-S 1.6 (94 atoms): 930 s on 8 vCPUs (Intel Xeon).", "r²SCAN+rVV10 relaxation of one image across its path, in VASP, 75 runs (94 atoms): 211 to 2,472 s each on 16 vCPUs (AMD EPYC, Intel Xeon).", "r²SCAN+rVV10 search for a saddle in VASP, with the guest's vibrations and any trials of other spin states there, 4 runs (94 atoms): 3,799 to 7,380 s each on 16 vCPUs (AMD EPYC, Intel Xeon).", "single points in VASP, with any trials of other spin states, by r²SCAN+rVV10, rev-vdW-DF2, RPBE+D3(0), 3 runs (92 to 94 atoms): 786 to 1,634 s each on 16 vCPUs (AMD EPYC, Intel Xeon).", "single points in VASP, with any trials of other spin states, by r²SCAN+rVV10, HSE06+D3(BJ), 3 runs (92 to 94 atoms): 474 to 734 s each on 32 vCPUs (AMD EPYC, Intel Xeon).", "single points in VASP, with any trials of other spin states, by r²SCAN+rVV10 (92 atoms): 276 s on 16 vCPUs (Intel Xeon).", "the guest's vibrations by finite differences, in r²SCAN+rVV10, in VASP (2 atoms): 469 s on 8 vCPUs (AMD EPYC).", "single points in VASP, with any trials of other spin states, by r²SCAN+rVV10, rev-vdW-DF2, RPBE+D3(0) (2 atoms): 210 s on 8 vCPUs (AMD EPYC).", "single points in VASP, with any trials of other spin states, by r²SCAN+rVV10, HSE06+D3(BJ) (2 atoms): 156 s on 8 vCPUs (AMD EPYC).", "single points in VASP, with any trials of other spin states, by r²SCAN+rVV10 (2 atoms): 62 s on 8 vCPUs (AMD EPYC)."]}